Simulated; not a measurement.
{"formula": "CaRh2In", "space_group": "Fm-3m", "property": "optical response and colour of a metal", "method": {"name": "r²SCAN", "program": "dft", "known_error": "In our tests on 21 metals, its reflectance near 633 nm missed the measured one by 4 percentage points in the median, but by 19 to 28 in copper, TiN and AuAl₂, and in an earlier test by 38 in VN."}, "notes": ["The spectrum is that of independent particles, without local fields or spin–orbit coupling. The free electrons' damping isn't calculated, but taken as 0.1 eV. The transitions between bands are smeared by 0.1 eV, and their lifetimes, which would smooth peaks and dips, are left out.", "A reflectance is a flat surface's at normal incidence, and the colour is that of its mirror reflection in daylight. They and ε are means over polarisations. The film is free-standing and has that mean ε, and the sunlight is AM1.5G. The sphere is far smaller than the wavelength, and a value for a range is a mean over photon energy. The dip is the lowest clear local minimum from 390 to 750 nm, and its place is only rough.", "The lowest plasmon is taken as the first energy at which ε₁ rises through zero with an ε₂ under 2, or under 5 if that zero is sharp. The strongest peak of energy loss can lie far higher. Over 8 eV ε₁ often grazes zero, so the plasmon can be many eV wide, and another zero could have counted. Its energy hasn't been tested against measurement."], "values": {"unscreened_plasma_energy_of_free_electrons_eV": 5.01, "lowest_plasmon_eV": 12.17, "interband_onset_eV": null, "reflectance_percent": {"450 nm": 48, "550 nm": 54, "633 nm": 52, "650 nm": 50}, "permittivity_at_633_nm": {"ε1": 0.16, "ε2": 18}, "dip_in_reflectance": {"wavelength_nm": 670, "reflectance_percent": 48}, "interband_ε2": {"0.5 eV": 29, "0.75 eV": 28, "1 eV": 22, "1.25 eV": 30, "1.5 eV": 22, "2 eV": 18, "3 eV": 12, "5 eV": 4.3}, "colour_CIELAB": {"L*": 78, "a*": -3, "b*": 4, "C*": 5}, "sunlight_absorbed_by_an_opaque_piece_percent": 42, "daylight_through_a_10_nm_film_percent": 27, "absorption_of_a_small_sphere_in_water_um2_per_um3": {"400 to 700 nm": 19, "700 to 1350 nm": 6.3}, "mean_interband_ε2_from_800_to_2500_nm": 27}, "structure": {"cell": {"a": 6.558}, "sites": [["Ca", "4a", 0, 0, 0], ["Rh", "8c", 0.25, 0.25, 0.25], ["In", "4b", 0.5, 0.5, 0.5]], "relaxed_in": "r²SCAN", "starting_structure": "a calculated one from the Alexandria database"}, "ground_state": {"method": "r²SCAN", "program": "dft", "energy_above_hull_meV_per_atom": 59, "magnetic_order": "none"}, "notes_on_the_results": {"notes": ["The mean ε₁ first rises through zero at 1.06 eV, but with an ε₂ of 27 that is too damped to count as a plasmon. The lowest zero that is sharp, or has little loss, is the plasmon at 12.17 eV.", "Up to 8 eV, the mean ε₂ of the transitions between bands has local peaks of 36 at 0.6 eV and 30 at 1.2 eV. It is already over 1 at 0.3 eV, the lowest energy that is looked at, so no onset is given. A clear window, in which it stays under 1 just above the plasmon, is looked for only where the plasmon lies under 5 eV.", "Between 0.5 and 5 eV, a small sphere of it in water absorbs with its most prominent peak at 4.46 eV, where its cross-section for each volume is 83 μm² per μm³ and ε is −1.5 + 5.0i. The sphere's plasmon needs ε₁ near −3.5 and a small ε₂."]}, "run_times": {"this_property": ["r²SCAN single point with independent-particle optics (4 atoms, 1,024 k-points, 66 bands, k·p interpolation between the k-points): 22 s on 4 vCPUs (AMD EPYC)."]}}